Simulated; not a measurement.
{"formula": "NaAcPo2", "space_group": "R-3m", "property": "effective masses", "method": {"name": "r²SCAN+rVV10 without spin–orbit coupling or phonons, as the bare bands' conductivity masses, averaged over each edge's carriers at 300 K", "program": "The DFT code and BoltzTraP2 26.3.1", "known_error": "Without spin–orbit coupling, masses in compounds of Tl, Pb, Bi, Po or At can be far off, and in our tests on two lead chalcogenides were about four times the measured ones or more."}, "notes": ["A carrier's mass is the harmonic mean over directions.", "The distance to the next band is the least at one k-point, among the states within 0.1 eV of the edge.", "Spin–orbit coupling on its heavy atoms can change the masses markedly.", "Coordinates of k are in the reciprocal axes of the conventional cell.", "The remaining notes are on the crystal's structure and ground state.", "Nearly all the compounds of Po from which the hull is built are copies of like elements' compounds, so a missing competing phase is likelier than usual.", "Without spin–orbit coupling, the gap in r²SCAN+rVV10 of a compound of Pb, Bi or Po can be far wider than the real one, as it is in PbTe and Bi₂Te₃.", "With spin–orbit coupling a gap in r²SCAN+rVV10 is usually too narrow, so it needn't be nearer the real one than the gap without."], "caution": "The crystal's structure or ground state is in some doubt; see the notes after the results.", "values": {"electron_mass_mₑ": 0.44, "electron_masses_by_direction_mₑ": {"in the ab plane": 0.41, "along c": 0.5}, "electron_density_of_states_mass_mₑ": 1.1, "effective_density_of_conduction_states_at_300_K_per_cm3": 3e+19, "conduction_bottom_at": "zone-boundary point k = (0, 0.5, 1)", "distance_to_the_next_conduction_band_eV": 1.73, "hole_mass_mₑ": 0.73, "hole_masses_by_direction_mₑ": {"in the ab plane": 1.6, "along c": 0.35}, "hole_density_of_states_mass_mₑ": 1.5, "effective_density_of_valence_states_at_300_K_per_cm3": 4.6e+19, "valence_top_at": "Γ", "distance_to_the_next_valence_band_eV": 0.06}, "structure": {"cell": {"a": 4.834, "c": 22.855}, "sites": [["Na", "3a", 0, 0, 0], ["Ac", "3b", 0, 0, 0.5], ["Po", "6c", 0, 0, 0.2521]], "relaxed_in": "r²SCAN+rVV10", "starting_structure": "a guess, made by putting other elements into a structure that learned potentials had estimated from like compounds, and scaling its cell"}, "ground_state": {"method": "r²SCAN+rVV10", "program": "dft", "energy_above_hull_meV_per_atom": 0, "magnetic_order": "none"}, "notes_on_the_results": {"notes": ["The remaining notes are on the crystal's structure and ground state.", "The crystal's relaxation moved far from the starting structure."]}, "run_times": {"this_property": ["r²SCAN+rVV10 single point with band energies, 4 runs (4 atoms, 64 k-points): from 13 s (bands at 48 k-points) to 34 s (bands at 257 k-points) on 4 vCPUs, summing to 95 s.", "r²SCAN+rVV10 single point with band energies, 2 runs (4 atoms, 64 k-points, bands at 320 k-points): 12 to 14 s each on 16 vCPUs.", "BoltzTraP2, band interpolation and Boltzmann transport (4 atoms, 4 bands, 772 irreducible k-points): 27 s on 4 vCPUs (Intel Xeon).", "Together these used 15 vCPU-minutes."]}}